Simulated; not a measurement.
{"title": "A matched pair for the selective deposition of Mo: MoO₂Cl₂, with aniline as the inhibitor, on oxidised TiN and on HfO₂", "precursor": "MoO₂Cl₂ [dichlorodioxomolybdenum]", "inhibitor": "aniline", "co-reactant": "H₂ [hydrogen]", "series": ["Selective deposition: MoO₂Cl₂ [dichlorodioxomolybdenum], after aniline, on two surfaces. The first is each member in turn, and the second is amorphous HfO₂ with 6.7 OH per nm²", "Selective deposition: MoO₂Cl₂ [dichlorodioxomolybdenum], after each inhibitor, on two surfaces. The first is TiN(111), with a full layer of O in the places of the next N, and H on one O in three, and the second is amorphous HfO₂ with 6.7 OH per nm²"], "method": "Plane-wave PAW DFT, on periodic slabs. Learned potentials quenched any glass and proposed the poses and paths, and r²SCAN+rVV10 refined the lowest, so it gives the structures, bond lengths and charges. The other functionals' energies are single points on those structures, with hybrids only where the slab has a gap. A lower pose or path may exist, and only a few sorts of first reaction were searched. On a layer those were up to three sorts at what is left of the surface, and one attack on the inhibitor.", "known_errors": "Such calculations failed our test of whether they predict a measured selectivity. A kinetic rule, which we fixed beforehand, turned their energies into a call of growth on one surface, on the other, or with no selectivity. It was right for 22 of 50 published cases (44%), where always saying “no selectivity” is right for 25. Of the 25 selective cases it got 6 and had 3 backwards, and it called 9 of the other 25 selective. Where all the functionals agreed it was right for 19 of 38. On 24 further cases it got 11, as does that same guess. This tests the slabs, the energies and that rule together, and says nothing of any one energy's accuracy. The simpler comparisons of rates that are given here weren't tested themselves, and neither they nor the methods' agreement should be read as a forecast of whether or where a film grows. Each surface is one small, ideal patch, which is taken to stay as it is. A rate is that of the most reactive site that was found, however scarce, so a face with few such sites can seem as reactive as one with many. Steps, grain boundaries, dirt, later reactions, the precursor's decomposition in the gas and the growth of nuclei are left out, so a ratio of first steps' rates isn't a film's selectivity. This method's transition states missed our check against measurements: r²SCAN+rVV10 put 18 of 19, mostly of small molecules on silicon and metals, lower against the gas than experiments do, and was off by 0.38 eV on average (76% of their mean size, or 3.7 decades in a rate at 250 °C), and rev-vdW-DF2 by 0.30 eV (59%). A second check judged r²SCAN+rVV10's mean errors by pass marks that we fixed beforehand. Its measurements are mostly of small molecules, and its desorptions mostly of weakly bound ones, near 200 K. The 55 free-energy barriers to desorption from metals were 22% off, mostly too high, which passes, but is no better than guessing one value for all (rev-vdW-DF2 was 30% off, mostly too low, and misses). Without Au and Ag r²SCAN+rVV10's error is 32%, which would miss. The 31 on bare oxides and graphite were 18% off, which passes (rev-vdW-DF2 was 29% off, and misses). The 20 prefactors of desorption were 1.5 decades off, mostly too high, which only just passes, but is no better than guessing one value for all. The 16 free-energy barriers to a first reaction on metals were 26% off, mostly too low, which misses (rev-vdW-DF2 was 26% off, mostly too low, and misses). The 14 free-energy barriers to a layer's decomposition on metals were 51% off, mostly too high, which misses, and is no better than guessing one value for all (rev-vdW-DF2 was 50% off, and misses). The worst was four times too high, in a perfect layer that left its fragments no free site, and 3 more layers gave no value. The 10 chances that a precursor reacts at a collision were 4.2 decades off, too high in 8, which misses, and is no better than guessing one value for all (rev-vdW-DF2 was 4.0 decades off, too high in 8, and misses). About half of those references are our estimates from the dose that saturates a face, whereas the calculation is for its best site. The 12 chances that H₂ or CH₄ reacts at a collision with a metal were 1.6 decades off, too high in 12, which passes (rev-vdW-DF2 was 1.0 decades off, too high in 10, and passes). The 43 full layers' densities were 27% off, which misses. On metals the outcome was right for 42 of 43 molecules that react on heating, and 18 of 27 that leave whole, which misses. Another 5 of its slowest cases hadn't ended. No rate was checked for a precursor of Mo, Ru or Hf, on a native oxide, or for any precursor on a layer. Our oxidised TiN ends in a closed, ordered layer, in which each O is bonded to three Ti, with no terminal OH or open Ti. In r²SCAN+rVV10 at 250 °C, eight inhibitors reacted 3 to 26 decades more slowly on it than on our amorphous TiO₂, so a real, disordered oxide on TiN may be far more reactive.", "definitions": "Energies are electronic ones, in eV, with no zero-point term. A binding energy, a top and a reaction energy count from the surface and the molecule apart, and are negative where they lie lower. A reaction's top is its highest saddle, or what stands in for one, and its products may lie higher still. Its barrier is that top above the whole molecule's bound state, as it's given. No barrier was searched between that state and the gas or a path's start, so the desorption barrier is taken as the binding's size. A reaction's values are those of the site where its path was followed, and its product may lie lower at another. A table of the fastest reaction's rates takes each method's own fastest at each temperature. But on a layer each reaction's way in from the gas was followed too, and gives the top where it's the harder step. A layer's loss counts from the intact layer, with any co-reactant apart. It's that of one of the better-held molecules, so a weaker one may go sooner, and the last ones later. A method that has no value for it is given r²SCAN+rVV10's in the fates. Those and the uptakes are a freshly dosed layer's, before any co-reactant. A star marks what is bound to the surface, and ·H a molecule or ligand that has taken up a hydrogen.", "rates": {"about": "Rates are by transition-state theory, from each named method's energies on r²SCAN+rVV10's structures, with a value for each temperature. The spread is the range of the methods' logarithms. rev-vdW-DF2 and optB88-vdW are close kin, so their agreement shows little. Gases are ideal, with their translation, rigid rotation, symmetry number and spin. Calculated vibrations are r²SCAN+rVV10's harmonic ones, of the whole molecule and of the surface's light atoms that it engages. A small imaginary one counts as real, and any under 50 cm⁻¹ is raised to that. Vibrations from the clean face are r²SCAN+rVV10's harmonic ones for the same sort of state without the inhibitor, so they leave out any entropy that crowding takes. Estimated vibrations come from a rule of ours, which turns a gas's rigid motions into soft vibrations and is fitted to calculated ones, so their prefactors are only typical ones. On 919 calculated states, most of them outside that fit, it misses the free energy's thermal part by 12% on average (about 13-fold in a rate at 280 °C), and by far more with bulky ligands, so it's shifted to match a like calculated state where there is one. Every site is taken to cover 0.2 nm², to match the calculated one, to ignore its neighbours and to trap each molecule that strikes it while it's empty. Desorption follows from that by detailed balance. “At once” marks a constant over kT/h, about 10¹³ s⁻¹, where this theory fails and no spread is given. A reaction's rate is how fast an unreacted site is converted for good, if that were its only reaction. A product can fall back until its by-product leaves, or until a further step uses it up, which is assumed to take a second. Only the time that a site spends unreacted is counted, so a rate can exceed that step's. A layer's group that leaves as a molecule counts as lost only once it's in the gas. The rate includes the wait for a molecule, so it can't exceed the collisions, and methods that all reach that limit may still differ on the barrier. Tunnelling, other conformers and a weakly bound molecule's free gliding are left out, so the spread isn't the whole error. These are single steps on an ideal face, and not rates of growth.", "celsius": [250, 400, 550], "pressures_Pa": {"precursor": 10, "inhibitor": 100, "co-reactant": 100}}, "surfaces": {"oxidised TiN": {"is": "TiN(111), with a full layer of O in the places of the next N, and H on one O in three", "note": "The full, ordered layer is an idealised ending.", "work_function_eV": {"r²SCAN+rVV10": 3.53}}, "HfO₂": {"is": "amorphous HfO₂ with 6.7 OH per nm²", "note": "This is one patch of 1.2 nm² of one glass, whose sites differ from each other and from other patches'.", "slab's_band_edges_from_the_vacuum_eV": {"r²SCAN+rVV10": {"highest_filled": -5.69, "lowest_empty": -1.4}, "HSE06-D3(BJ)": {"highest_filled": -6.39, "lowest_empty": -1.07}}}}, "precursor_on_the_clean_surfaces": {"oxidised TiN": {"cell": "0.93 nm², 112 atoms before the gas, 3×3 k-points and 540 eV", "doubts": ["Some of these results are doubtful; see the notes after them."], "whole_molecule": {"held_by": "its charge, as an ion, with 2 hydrogen bonds between its O and the face's H and 1 hydrogen bond between its Cl and the face's H", "shortest_distances_Å": {"its O to the face's H": 1.49, "its Cl to the face's H": 2.03}, "its_most_stretched_bond": "Mo–Cl, by 4%", "bader_charge_of_the_bound_molecule_e": -0.54, "binding_energy_eV": {"r²SCAN+rVV10": -1.23, "rev-vdW-DF2": -0.96, "optB88-vdW": -1.12, "spread": "0.27 eV (22%)"}, "vibrations": "calculated", "desorption": {"log10_prefactor_per_second_at_400_C": 17.3, "log10_rate_constant_per_second": {"r²SCAN+rVV10": [5.5, 8.1, 9.8], "rev-vdW-DF2": [8.1, 10.1, 11.4], "optB88-vdW": [6.6, 9.0, 10.5], "spread": [2.6, 2.0, 1.6]}}}, "fastest_reaction_by_r²SCAN+rVV10_at_400_C": {"equation": "O–H* + MoO₂Cl₂ → O–MoO₂Cl* + HCl", "sort": "exchange of its Cl with the face's O–H", "lengths_at_its_top_Å": {"O–H, parting": 1.56, "H–Cl, forming": 1.35, "Mo–O, forming": 1.94}, "barrier_eV": {"r²SCAN+rVV10": 0.9, "rev-vdW-DF2": 0.77, "optB88-vdW": 0.75, "spread": "0.15 eV (17%)"}, "reaction_energy_with_the_by_product_in_the_gas_eV": {"r²SCAN+rVV10": -0.31, "rev-vdW-DF2": -0.23, "optB88-vdW": -0.36, "spread": "0.13 eV (42%)"}, "desorption_barrier_of_the_by_product_eV": {"r²SCAN+rVV10": 0.49, "rev-vdW-DF2": 0.47, "optB88-vdW": 0.51, "spread": "0.04 eV (8%)"}, "vibrations": "calculated", "log10_prefactor_per_second_at_400_C": 12.8}, "log10_rate_of_the_fastest_reaction_per_site_per_second": {"r²SCAN+rVV10": [2.7, 2.0, 1.6], "rev-vdW-DF2": [1.4, 0.9, 0.7], "optB88-vdW": [3.0, 2.2, 1.7], "spread": [1.6, 1.0]}, "other_reactions": [{"equation": "O–H* + MoO₂Cl₂ → O–MoOCl₂(OH)* (one of its paths)", "r²SCAN+rVV10": {"reaction_energy_eV": -1.49}, "notes_on_the_results": {"doubts": ["At 400 °C its product mostly falls back."]}}, {"equation": "O–H* + MoO₂Cl₂ → O–MoOCl₂(OH)* (one of its paths)", "doubts": ["Some of these results are doubtful; see the notes after them."], "r²SCAN+rVV10": {"reaction_energy_eV": -1.69}, "notes_on_the_results": {"doubts": ["At 400 °C its product mostly falls back.", "One of its bonds parts where no saddle was located, so its saddle is that of another stage."]}}], "notes_on_the_results": {"doubts": ["The bound molecule is an ion, with a Bader charge of -0.5 e and no bond to the face. Its periodic images repel it, so a lone one would bind more strongly."]}}, "HfO₂": {"cell": "1.19 nm², 105 atoms before the gas, 1×1 k-points and 540 eV", "doubts": ["Some of these results are doubtful; see the notes after them."], "whole_molecule": {"held_by": "2 bonds between its Mo and the face's O, 1 bond between its O and the face's Hf, 1 hydrogen bond between its Cl and the face's H and 1 hydrogen bond between its O and the face's H", "shortest_distances_Å": {"its Mo to the face's O": 2.07, "its O to the face's Hf": 2.21, "its Cl to the face's H": 2.14}, "its_most_stretched_bond": "Mo–Cl, by 9%", "bader_charge_of_the_bound_molecule_e": -0.22, "binding_energy_eV": {"r²SCAN+rVV10": -1.92, "rev-vdW-DF2": -1.5, "optB88-vdW": -1.7, "HSE06-D3(BJ)": -1.88, "ωB97M-V": -1.86, "spread": "0.42 eV (22%)"}, "vibrations": "calculated", "desorption": {"log10_prefactor_per_second_at_400_C": 18.1, "log10_rate_constant_per_second": {"r²SCAN+rVV10": [0.8, 4.7, 7.1], "rev-vdW-DF2": [4.8, 7.8, 9.7], "optB88-vdW": [3.0, 6.4, 8.5], "HSE06-D3(BJ)": [5.0, 7.4], "ωB97M-V": [1.4, 5.1, 7.5]}}}, "fastest_reaction_by_r²SCAN+rVV10_at_400_C": {"equation": "O–H* + MoO₂Cl₂ → O–MoO₂Cl* + HCl", "doubts": ["Some of these results are doubtful; see the notes after them."], "sort": "exchange of its Cl with the face's O–H", "lengths_at_its_top_Å": {"O–H, parting": 1.37, "H–Cl, forming": 1.44, "Mo–O, forming": 1.89}, "barrier_eV": {"r²SCAN+rVV10": 0.59, "rev-vdW-DF2": 0.48, "optB88-vdW": 0.54, "HSE06-D3(BJ)": 0.46, "ωB97M-V": 0.71, "spread": "0.25 eV (42%)"}, "reaction_energy_with_the_by_product_in_the_gas_eV": {"r²SCAN+rVV10": -1.02, "rev-vdW-DF2": -0.77, "optB88-vdW": -0.89, "HSE06-D3(BJ)": -1.1, "ωB97M-V": -1.01, "spread": "0.33 eV (32%)"}, "the_same_with_the_product_settled_to_a_lower_form_which_the_rates_do_not_use_eV": {"r²SCAN+rVV10": -1.22, "rev-vdW-DF2": -0.93, "optB88-vdW": -1.05, "HSE06-D3(BJ)": -1.31, "ωB97M-V": -1.21, "spread": "0.38 eV (31%)"}, "desorption_barrier_of_the_by_product_eV": {"r²SCAN+rVV10": 0.36, "rev-vdW-DF2": 0.33, "optB88-vdW": 0.36, "HSE06-D3(BJ)": 0.38, "ωB97M-V": 0.28, "spread": "0.10 eV (28%)"}, "vibrations": "calculated", "log10_prefactor_per_second_at_400_C": 12.4, "notes_on_the_results": {"doubts": ["An approximate top stands in for its transition state, so its rate is rough.", "Its top is a saddle that a separate search of ours found, and wasn't converged again here."]}}, "log10_rate_of_the_fastest_reaction_per_site_per_second": {"r²SCAN+rVV10": [4.2, 4.2, 4.1], "rev-vdW-DF2": [4.2, 4.2, 4.0], "optB88-vdW": [4.2, 4.2, 4.1], "HSE06-D3(BJ)": [4.2, 4.2, 4.1], "ωB97M-V": [4.2, 4.2, 4.1], "spread": [0.0, 0.0, 0.1]}, "other_reactions": [{"equation": "MoO₂Cl₂ → MoO₂Cl* + Cl*", "doubts": ["Some of these results are doubtful; see the notes after them."], "r²SCAN+rVV10": {"reaction_energy_eV": -1.87}, "notes_on_the_results": {"doubts": ["At 400 °C its product mostly falls back.", "One of its bonds parts where no saddle was located, so its saddle is that of another stage.", "Its saddle is very loose, or another motion's."]}}, {"equation": "O–H* + MoO₂Cl₂ → O–MoOCl₂(OH)*", "doubts": ["Some of these results are doubtful; see the notes after them."], "r²SCAN+rVV10": {"reaction_energy_eV": -1.96}, "notes_on_the_results": {"doubts": ["At 400 °C its product mostly falls back.", "Its reaction energy is that of a lower form of the product, to which no way was calculated."]}}], "notes_on_the_results": {"doubts": ["D3's coefficients for Mo switch near these structures, by a step of about 0.09 eV for each such atom, so HSE06-D3(BJ)'s values are less sure."]}}}, "inhibitor_on_the_clean_surfaces": {"oxidised TiN": {"cell": "0.93 nm², 112 atoms before the gas, 3×3 k-points and 540 eV", "whole_molecule": {"held_by": "1 hydrogen bond between its N and the face's H", "shortest_distances_Å": {"its N to the face's H": 1.72}, "bader_charge_of_the_bound_molecule_e": 0.1, "binding_energy_eV": {"r²SCAN+rVV10": -0.91, "rev-vdW-DF2": -0.86, "optB88-vdW": -1.03, "spread": "0.17 eV (19%)"}, "vibrations": "calculated", "desorption": {"log10_prefactor_per_second_at_400_C": 17.0, "log10_rate_constant_per_second": {"r²SCAN+rVV10": [9.5, 11.2, 12.2], "rev-vdW-DF2": [9.9, 11.5, 12.5], "optB88-vdW": [8.3, 10.2, 11.5], "spread": [1.6, 1.0]}}}, "fastest_reaction_by_r²SCAN+rVV10_at_400_C": {"equation": "OH* + aniline → NHPh* + H₂O", "sort": "condensation of its N–H with the face's O–H group", "lengths_at_its_top_Å": {"N–H, parting": 1.69, "H–O, forming": 0.99, "Ti–N, forming": 2.15}, "barrier_eV": {"r²SCAN+rVV10": 3.34, "rev-vdW-DF2": 3.34, "optB88-vdW": 3.39, "spread": "0.05 eV (1%)"}, "top_eV": {"r²SCAN+rVV10": 2.43, "rev-vdW-DF2": 2.48, "optB88-vdW": 2.36, "spread": "0.12 eV (5%)"}, "reaction_energy_with_the_by_product_in_the_gas_eV": {"r²SCAN+rVV10": 1.29, "rev-vdW-DF2": 1.25, "optB88-vdW": 1.18, "spread": "0.11 eV (9%)"}, "desorption_barrier_of_the_by_product_eV": {"r²SCAN+rVV10": 0.7, "rev-vdW-DF2": 0.64, "optB88-vdW": 0.67, "spread": "0.06 eV (9%)"}, "vibrations": "calculated", "log10_prefactor_per_second_at_400_C": 12.2}, "log10_rate_of_the_fastest_reaction_per_site_per_second": {"r²SCAN+rVV10": [-24.1, -18.7, -15.2], "rev-vdW-DF2": [-24.5, -19.0, -15.5], "optB88-vdW": [-23.3, -18.1, -14.7], "spread": [1.2, 0.9, 0.8]}}, "HfO₂": {"cell": "1.19 nm², 105 atoms before the gas, 1×1 k-points and 540 eV", "whole_molecule": {"held_by": "1 bond between its N and the face's Hf and 1 hydrogen bond between its H and the face's O", "shortest_distances_Å": {"its N to the face's Hf": 2.45, "its H to the face's O": 1.93}, "bader_charge_of_the_bound_molecule_e": 0.05, "binding_energy_eV": {"r²SCAN+rVV10": -1.4, "rev-vdW-DF2": -1.18, "optB88-vdW": -1.42, "HSE06-D3(BJ)": -1.54, "ωB97M-V": -1.5, "spread": "0.36 eV (26%)"}, "vibrations": "calculated", "desorption": {"log10_prefactor_per_second_at_400_C": 18.1, "log10_rate_constant_per_second": {"r²SCAN+rVV10": [6.0, 8.7, 10.4], "rev-vdW-DF2": [8.1, 10.3, 11.7], "optB88-vdW": [5.8, 8.6, 10.3], "HSE06-D3(BJ)": [4.7, 7.7, 9.6], "ωB97M-V": [5.1, 8.0, 9.8], "spread": [3.4, 2.6, 2.1]}}}, "fastest_reaction_by_r²SCAN+rVV10_at_400_C": {"equation": "OH* + aniline → NHPh* + H₂O", "sort": "condensation of its N–H with the face's O–H group", "lengths_at_its_top_Å": {"N–H, parting": 1.44, "H–O, forming": 1.11, "Hf–N, forming": 2.28}, "barrier_eV": {"r²SCAN+rVV10": 1.07, "rev-vdW-DF2": 1.0, "optB88-vdW": 1.08, "HSE06-D3(BJ)": 1.08, "ωB97M-V": 1.2, "spread": "0.20 eV (19%)"}, "top_eV": {"r²SCAN+rVV10": -0.33, "rev-vdW-DF2": -0.18, "optB88-vdW": -0.34, "HSE06-D3(BJ)": -0.45, "ωB97M-V": -0.29, "spread": "0.27 eV (82%)"}, "reaction_energy_with_the_by_product_in_the_gas_eV": {"r²SCAN+rVV10": 0.28, "rev-vdW-DF2": 0.39, "optB88-vdW": 0.29, "HSE06-D3(BJ)": 0.1, "ωB97M-V": 0.25, "spread": "0.29 eV (104%)"}, "desorption_barrier_of_the_by_product_eV": {"r²SCAN+rVV10": 0.63, "rev-vdW-DF2": 0.58, "optB88-vdW": 0.65, "HSE06-D3(BJ)": 0.58, "ωB97M-V": 0.6, "spread": "0.07 eV (11%)"}, "vibrations": "calculated", "log10_prefactor_per_second_at_400_C": 13.3}, "log10_rate_of_the_fastest_reaction_per_site_per_second": {"r²SCAN+rVV10": [2.0], "rev-vdW-DF2": [0.3, 1.0, 1.2], "optB88-vdW": [1.1, 1.8, 2.0], "HSE06-D3(BJ)": [2.4, 3.2, 2.9], "ωB97M-V": [1.2, 2.0]}, "other_reactions": [{"equation": "aniline → aniline*, which only swaps a proton with the face", "doubts": ["Some of these results are doubtful; see the notes after them."], "r²SCAN+rVV10": {"reaction_energy_eV": -1.37}, "notes_on_the_results": {"doubts": ["At 400 °C its product mostly falls back.", "Its saddle is very loose, or another motion's.", "Bonds other than its own changed too, and the energies include that.", "Its product is the whole molecule again, so its energy is no scission's, and its rate is only that of the swap."]}}]}}, "inhibitor_layers": {"oxidised TiN": {"no_layer": "No layer was built, since by r²SCAN+rVV10 the whole molecule leaves within a second even at 100 °C, and no reaction that was found would leave a lasting product within an hour at 1 kPa and up to 400 °C."}, "HfO₂": {"form": "a layer of C₆H₆N from aniline, held by N–Hf bonds, in place of some of the face's OH (aniline + OH* → C₆H₆N* + H₂O)", "molecules_in_the_cell": 5, "molecules_per_nm2": 4.2, "height_Å": 4.2, "bonds_to_the_face": {"N–Hf": {"for_each_molecule": 1.6, "mean_Å": 2.26}}, "share_of_the_face_hidden_from_above": 0.95, "widest_opening_from_above_Å": 1.2, "widest_opening_with_one_missing_Å": 2.3, "face's_protons_left_in_the_cell": {"O–H": 3}, "energy_of_adding_the_first_eV": {"r²SCAN+rVV10": 0.23, "rev-vdW-DF2": 0.34, "optB88-vdW": 0.24, "HSE06-D3(BJ)": 0.04, "ωB97M-V": 0.19, "spread": "0.30 eV (130%)"}, "loss_by_heat": {"equation": "C₆H₆N* + H* → aniline", "doubts": ["Some of these results are doubtful; see the notes after them."], "top_eV": {"r²SCAN+rVV10": 0.67, "rev-vdW-DF2": 0.63, "optB88-vdW": 0.62, "HSE06-D3(BJ)": 0.66, "ωB97M-V": 0.67, "spread": "0.05 eV (7%)"}, "reaction_energy_with_the_by_product_in_the_gas_eV": {"r²SCAN+rVV10": 1.11, "rev-vdW-DF2": 0.84, "optB88-vdW": 1.06, "HSE06-D3(BJ)": 1.26, "ωB97M-V": 1.13, "spread": "0.42 eV (38%)"}, "vibrations": "calculated and estimated", "log10_rate_per_molecule_per_second": {"r²SCAN+rVV10": [4.8, 7.6, 9.0], "rev-vdW-DF2": [6.7, 8.4, 9.4], "optB88-vdW": [4.2, 7.2, 9.0], "HSE06-D3(BJ)": [3.6, 6.8, 8.6], "ωB97M-V": [3.7, 6.9, 8.7], "spread": [3.1, 1.6, 0.8]}, "notes_on_the_results": {"doubts": ["A stretch of its way has no located saddle, and a higher one may lie there.", "Its top has no imaginary vibration among the atoms that were moved, so it's very flat, or needs more of the face to move.", "The layer is crowded, in that its weakest molecule gains 0.5 eV less than a lone one in r²SCAN+rVV10. Any one molecule's loss can relieve that, so a fast loss may only thin the layer."]}}, "loss_by_H₂": {"equation": "C₆H₆N* + H₂ → aniline + H*", "doubts": ["Some of these results are doubtful; see the notes after them."], "top_eV": {"r²SCAN+rVV10": 0.98, "rev-vdW-DF2": 1.0, "optB88-vdW": 1.02, "HSE06-D3(BJ)": 0.96, "ωB97M-V": 1.02, "spread": "0.06 eV (6%)"}, "reaction_energy_with_the_by_product_in_the_gas_eV": {"r²SCAN+rVV10": 1.56, "rev-vdW-DF2": 1.39, "optB88-vdW": 1.67, "HSE06-D3(BJ)": 1.59, "ωB97M-V": 1.56, "spread": "0.28 eV (18%)"}, "vibrations": "calculated", "log10_rate_per_molecule_per_second": {"r²SCAN+rVV10": [-6.9, -4.4, -3.0], "rev-vdW-DF2": [-6.7, -4.5, -3.0], "optB88-vdW": [-7.7, -4.7, -3.2], "HSE06-D3(BJ)": [-6.9, -4.2, -2.8], "ωB97M-V": [-7.1, -4.7, -3.2], "spread": [1.0, 0.5, 0.4]}, "notes_on_the_results": {"doubts": ["A path with a saddle 0.15 eV lower was passed over, for its poorer product or its other stages.", "The layer is crowded, in that its weakest molecule gains 0.5 eV less than a lone one in r²SCAN+rVV10. Any one molecule's loss can relieve that, so a fast loss may only thin the layer."]}}, "notes_on_the_results": {"doubts": ["At 200 °C, with the inhibitor at 100 Pa and what it gives off at 0.1 Pa, this layer's free energy is about 1.2 eV a cell above that of the clean face, by r²SCAN+rVV10 and a lone molecule's thermal terms. So it would fill only with more of the inhibitor, or less of that gas."]}}}, "precursor_on_a_full_layer": {"HfO₂": {"note": "These take the layer as given, though r²SCAN+rVV10 doesn't show it to stay at 250 or 400 or 550 °C.", "cell": "1.19 nm², with 160 atoms in the slab and its layer, 1×1 k-points and a cutoff of 540 eV", "doubts": ["Some of these results are doubtful; see the notes after them."], "not_searched": ["The clean face's reaction O–H* + MoO₂Cl₂ → O–MoOCl₂(OH)* wasn't searched here."], "whole_molecule": {"held_by": "hydrogen bonding of its O to an inhibitor's H", "shortest_distances_Å": {"its O to an inhibitor's H": 2.2}, "height_of_its_Mo_above_the_undisturbed_layer's_highest_heavy_atom_Å": -0.7, "bader_charge_of_the_bound_molecule_e": -0.09, "binding_energy_eV": {"r²SCAN+rVV10": -0.51, "rev-vdW-DF2": -0.35, "optB88-vdW": -0.58, "HSE06-D3(BJ)": -0.58, "spread": "0.23 eV (45%)"}, "vibrations": "estimated", "desorption": {"log10_rate_constant_per_second": {"r²SCAN+rVV10": [12.8, "at once", "at once"], "rev-vdW-DF2": ["at once", "at once", "at once"], "optB88-vdW": [12.2, "at once", "at once"], "HSE06-D3(BJ)": [12.2, "at once", "at once"]}}}, "fastest_reaction_by_r²SCAN+rVV10_at_400_C": {"doubts": ["Some of these results are doubtful; see the notes after them."], "sort": "exchange of its Cl with the face's O–H", "lengths_at_its_top_Å": {"O–H, parting": 1.41, "H–Cl, forming": 1.42, "Mo–O, forming": 1.82}, "barrier_eV": {"r²SCAN+rVV10": 0.57, "rev-vdW-DF2": 0.69, "optB88-vdW": 0.66, "HSE06-D3(BJ)": 0.83, "spread": "0.26 eV (46%)"}, "top_eV": {"r²SCAN+rVV10": 0.05, "rev-vdW-DF2": 0.34, "optB88-vdW": 0.08, "HSE06-D3(BJ)": 0.24, "spread": "0.29 eV"}, "reaction_energy_with_the_by_product_in_the_gas_eV": {"r²SCAN+rVV10": 0.06, "rev-vdW-DF2": 0.25, "optB88-vdW": 0.05, "HSE06-D3(BJ)": 0.14, "spread": "0.20 eV"}, "vibrations": "calculated and from the clean face and estimated", "log10_prefactor_per_second_at_400_C": 10.7, "notes_on_the_results": {"doubts": ["Its saddle wasn't followed down to the reactants and the products.", "In the learned potential its products didn't keep the equation's bonds while they lay together on the surface, so only their energy apart is given.", "Other bonds changed too, or an inhibitor was pushed up, and the energies include that."]}}, "log10_rate_of_the_fastest_reaction_per_site_per_second": {"r²SCAN+rVV10": [-2.1, -2.1, -2.0], "rev-vdW-DF2": [-4.9, -4.2, -3.8], "optB88-vdW": [-2.4, -2.3, -2.2], "HSE06-D3(BJ)": [-4.0, -3.5, -3.2], "spread": [2.8, 2.1, 1.8]}, "other_reactions": [{"doubts": ["Some of these results are doubtful; see the notes after them."], "notes_on_the_results": {"doubts": ["At 400 °C its product mostly falls back.", "Its saddle wasn't followed down to the reactants and the products."]}}, {"doubts": ["Some of these results are doubtful; see the notes after them."], "r²SCAN+rVV10": {"top_eV": 0.21, "reaction_energy_with_the_by_product_in_the_gas_eV": -0.16}, "notes_on_the_results": {"doubts": ["Its saddle wasn't followed down to the reactants and the products.", "Its saddle is so flat that the precursor's and the reacting atoms' vibrations show no unstable mode, so it may be only a shoulder.", "Other bonds changed too, or an inhibitor was pushed up, and the energies include that."]}}], "notes_on_the_results": {"doubts": ["D3's coefficients for Mo switch near these structures, by a step of about 0.15 eV for each such atom, so HSE06-D3(BJ)'s values are less sure."]}}}, "precursor_on_a_layer_with_one_molecule_missing": {"HfO₂": {"note": "These take the layer as given, though r²SCAN+rVV10 doesn't show it to stay at 250 or 400 or 550 °C.", "cell": "1.19 nm², with 149 atoms in the slab and its layer, 1×1 k-points and a cutoff of 540 eV", "doubts": ["Some of these results are doubtful; see the notes after them."], "not_searched": ["The clean face's reaction O–H* + MoO₂Cl₂ → O–MoOCl₂(OH)* wasn't searched here.", "The products of scission of its Mo–Cl bond were only the bound precursor, with a bridging ligand."], "whole_molecule": {"held_by": "bonding of its Mo to the face's O, bonding of its O to the face's Hf and bonding of its Cl to the face's Hf", "shortest_distances_Å": {"its Mo to the face's O": 2.04, "its O to the face's Hf": 2.38}, "height_of_its_Mo_above_the_undisturbed_layer's_highest_heavy_atom_Å": -4.0, "bader_charge_of_the_bound_molecule_e": -0.22, "binding_energy_eV": {"r²SCAN+rVV10": -1.29, "rev-vdW-DF2": -0.87, "optB88-vdW": -1.14, "HSE06-D3(BJ)": -1.29, "spread": "0.42 eV (33%)"}, "vibrations": "estimated", "desorption": {"log10_prefactor_per_second_at_400_C": 18.3, "log10_rate_constant_per_second": {"r²SCAN+rVV10": [6.0, 8.7, 10.5], "rev-vdW-DF2": [10.0, 11.9, 13.0], "optB88-vdW": [7.4, 9.8, 11.4], "HSE06-D3(BJ)": [6.0, 8.8, 10.5], "spread": [4.0, 3.2, 2.5]}}}, "fastest_reaction_by_r²SCAN+rVV10_at_400_C": {"doubts": ["Some of these results are doubtful; see the notes after them."], "sort": "exchange of its Cl with the face's O–H", "lengths_at_its_top_Å": {"O–H, parting": 1.4, "H–Cl, forming": 1.44, "Mo–O, forming": 1.89}, "barrier_eV": {"r²SCAN+rVV10": 1.26, "rev-vdW-DF2": 1.03, "optB88-vdW": 1.05, "HSE06-D3(BJ)": 1.28, "spread": "0.25 eV (20%)"}, "top_eV": {"r²SCAN+rVV10": -0.03, "rev-vdW-DF2": 0.16, "optB88-vdW": -0.09, "HSE06-D3(BJ)": -0.01, "spread": "0.25 eV"}, "reaction_energy_with_the_by_product_in_the_gas_eV": {"r²SCAN+rVV10": -0.41, "rev-vdW-DF2": -0.22, "optB88-vdW": -0.4, "HSE06-D3(BJ)": -0.64, "spread": "0.42 eV (102%)"}, "vibrations": "calculated and from the clean face and estimated", "log10_prefactor_per_second_at_400_C": 13.2, "notes_on_the_results": {"doubts": ["Its own way in had a hump, which isn't counted, since in the learned potential another pose gets to the face more easily. No path between the two was searched.", "In DFT its products didn't keep the equation's bonds while they lay together on the surface, so only their energy apart is given.", "Other bonds changed too, or an inhibitor was pushed up, and the energies include that."]}}, "log10_rate_of_the_fastest_reaction_per_site_per_second": {"r²SCAN+rVV10": [-0.7, -0.8, -0.9], "rev-vdW-DF2": [-2.5, -2.2, -2.0], "optB88-vdW": [-0.1, -0.3, -0.5], "HSE06-D3(BJ)": [-0.9, -1.0, -1.0], "spread": [2.4, 1.5]}, "notes_on_the_results": {"doubts": ["Other bonds changed too, or an inhibitor was pushed up, and the energies include that.", "D3's coefficients for Mo switch near these structures, by a step of about 0.14 eV for each such atom, so HSE06-D3(BJ)'s values are less sure."]}}}, "comparison": {"about": "These are calculated steps on ideal slabs, and no forecast of whether or where a film grows, even where the methods agree. A rule that we built on such steps called 22 of 50 published cases of selective deposition rightly (44%), where always saying “no selectivity” gets 25. What follows comes from the same states as the rates above. The precursor's uptake is how often an empty site gains it for at least a second. Where the bound molecule stays that long, every collision is assumed to count, less any that a calculated saddle before that state turns back. Otherwise it's the collisions times the chance of its likeliest reaction that leaves its central atom there. It has a range where a product can fall back or carry that atom off, or where the whole molecule, if it ignored its neighbours, would fill most sites but leaves within a second, as the further step that uses that state up takes a second or no time. Where r²SCAN+rVV10 has a by-product leave within that second, its calculated exit is the further step, and gives no range. By our own criterion the inhibitor stays where a lone molecule takes the layer's form within 100 s at 100 Pa, and then can't return to the gas within a second. A form that loses an H to a metal, or an acidic one to a bare metallic nitride's N or a metal's adsorbed O (whose hop to the metal is assumed), stays instead unless it's over 0.2 eV uphill in free energy, with that H adsorbed or gone as H₂ at 0.1 Pa, and always where we lack the H's energy. The layer is then taken to be complete, unless heat removes one of its molecules, or takes one over the top of a scission on a metal (other than a β hydrogen's), within a second, which may only thin it, and the precursor then has no rate. Nor has it where a form that wouldn't last crosses such a top, or loses one of two fragments other than H, sooner than it returns to the gas. Otherwise, where no form stays the surface is taken to be clean, though a few molecules may still break there, and where only another form does, whose layer wasn't calculated, the precursor has no rate. A layer is full by our own cut-off on what a further molecule gains, and a missing molecule's site is as it was before the inhibitor came. Further bonds, cross-links and reactions of a molecule's leftover ligands are left out, and only a few sorts of loss were searched. A form that has given off a by-product is assumed not to return, though on a hydroxylated oxide it might, by taking a neighbouring OH's proton.", "the_inhibitor's_fate": {"oxidised TiN": {"r²SCAN+rVV10": ["reacts too slowly to stay", "reacts too slowly to stay", "reacts too slowly to stay"], "rev-vdW-DF2": ["reacts too slowly to stay", "reacts too slowly to stay", "reacts too slowly to stay"], "optB88-vdW": ["reacts too slowly to stay", "reacts too slowly to stay", "reacts too slowly to stay"]}, "HfO₂": {"r²SCAN+rVV10": ["thins or decomposes", "thins or decomposes", "thins or decomposes"], "rev-vdW-DF2": ["thins or decomposes", "thins or decomposes", "thins or decomposes"], "optB88-vdW": ["thins or decomposes", "thins or decomposes", "thins or decomposes"], "HSE06-D3(BJ)": ["thins or decomposes", "thins or decomposes", "thins or decomposes"], "ωB97M-V": ["thins or decomposes", "thins or decomposes", "thins or decomposes"]}}, "log10_of_the_precursor's_uptake_on_oxidised TiN_over_that_on_HfO₂": {"without the inhibitor": {"r²SCAN+rVV10": ["-1.5 to 0.0", "-2.2 to 0.0", "-2.6 to 0.0"], "rev-vdW-DF2": ["-2.8 to 0.0", "-3.2 to 0.0", "-3.3 to 0.1"], "optB88-vdW": ["-1.2 to 0.0", "-1.9 to 0.0", "-2.4 to 0.0"], "spread": [1.6, 0.9]}}, "at_400_C": {"the inhibitor": "By r²SCAN+rVV10, on oxidised TiN the inhibitor reacts too slowly to stay, and on HfO₂ it thins or decomposes. On oxidised TiN that is the result of our closed, ordered layer of O, and a disordered oxide may well take the inhibitor up. On HfO₂ heat removes a better-held molecule of the layer in very roughly 10^-8 s (C₆H₆N* + H* → aniline, +1.1 eV). What that leaves can differ from the calculated gap.", "without the inhibitor": "By r²SCAN+rVV10, on oxidised TiN the precursor is taken up by reacting (O–H* + MoO₂Cl₂ → O–MoO₂Cl* + HCl), at about 10^2 s⁻¹, or at about 10^4 s⁻¹ if the product of another path (O–H* + MoO₂Cl₂ → O–MoOCl₂(OH)* (one of its paths)), which can fall back, is used up at once. On oxidised TiN that reaction may have an easier way than the one that is given, so the rate may be too low. On HfO₂ the precursor is taken up by reacting (O–H* + MoO₂Cl₂ → O–MoO₂Cl* + HCl), at very roughly 10^4 s⁻¹. On HfO₂ the top is approximate, so the rate is rough. Its calculated uptake is left undecided between the two by all 3 methods. It's over 1 s⁻¹ on both by all 3 methods."}}}